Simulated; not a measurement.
{"formula": "BaAl4", "space_group": "I4/mmm", "property": "Seebeck coefficient against doping and temperature", "of": {"carriers": "holes"}, "method": {"name": "Boltzmann equation at a constant relaxation time, on r²SCAN's bands with spin–orbit coupling", "program": "The DFT code and BoltzTraP2 26.3.1", "known_error": "In our tests on six undoped semimetals at 300 K, it had the wrong sign in four, and missed the measured coefficients by 9 to 177 μV/K. In later tests with the DFT code on ScAs and WSi₂, whose bands overlap by over 1 eV, it had the right signs, and missed their small coefficients by up to 7 μV/K. Our only test on a doped crystal whose bands overlap by over 0.1 eV in r²SCAN was Cu₃SbSe₄, which is really a semiconductor, and there it missed measured coefficients by up to 340 μV/K."}, "notes": ["Each mass is that of one parabolic band with as many holes and the same conductivity or Seebeck coefficient. Those are of the holes alone, and count the undoped crystal's own among them.", "The values without an axis are for grains of all orientations side by side.", "While one sign of carrier conducts, the coefficient depends on how the relaxation time changes with energy, and not on its length. The second set of values has scattering in proportion to the density of states, which in doped crystals missed measurements by more, nearly always falling short, and sometimes had the wrong sign. Among undoped semimetals it had the measured sign in CoSi, NbP, NbAs, TaAs and ScAs, but on r²SCAN's bands not in Fe₂VAl.", "Doping only moves the Fermi level in the static crystal's bands, which is crude at 10²¹ per cm³. Phonon drag and polarons are left out, and whether the crystal can be so doped or so heated isn't calculated."], "caution": "Some of these results are doubtful; see the notes after them.", "values": {"seebeck_coefficient_microvolt_per_K": null}, "structure": {"cell": {"a": 4.57, "c": 11.315}, "sites": [["Ba", "2a", 0, 0, 0], ["Al", "4d", 0, 0.5, 0.25], ["Al", "4e", 0, 0, 0.3805]], "relaxed_in": "r²SCAN", "starting_structure": "a calculated one from the Materials Project"}, "ground_state": {"method": "r²SCAN", "program": "dft", "energy_above_hull_meV_per_atom": 0, "magnetic_order": "none"}, "notes_on_the_results": {"notes": ["The interpolation misses further points by about 24 meV, which is more than our check allows. So the figures are only a guide, and aren't counted as this crystal's values.", "The undoped crystal's own electrons and holes change the coefficient by 10 μV/K or more up to 10²¹ per cm³ at 300 K, up to 10²¹ at 600 K and up to 10²¹ at 900 K, and the second set's often at heavier doping and lower temperature too. Those values, of which some even have their sign reversed, hang on the overlap, and on giving electrons and holes the same relaxation time. r²SCAN can close a real gap.", "The bands have an overlap of 0.75 eV, against an overlap of 0.75 eV without spin–orbit coupling. A narrow gap or an overlap can change much with the method, and these results with it.", "Within 0.3 eV of their top, the valence bands have maxima at a point near k = (0, 0, 0.52) (2 valleys) and at a point near k = (0.1, 0, 1) (one valley, 0.15 eV lower). Here k is in the reciprocal axes of the conventional cell. Valleys with a barrier of under 15 meV between them count as one.", "BoltzTraP2 interpolated the bands from 774 k-points that symmetry leaves distinct, and misses further points in and around the overlap by about 24 meV.", "If the real crystal has a gap, even HSE06 may leave it too narrow or closed, since the structure was relaxed without one, which can move the bonds that set it.", "The undoped values hang on the overlap, and the coefficient above all on the assumption that electrons and holes have the same relaxation time.", "No doping that was calculated gives the coefficient the carriers' own sign, so they have no power factor."]}, "run_times": {"this_property": ["r²SCAN+SOC single point with band energies, 4 runs (5 atoms, 512 k-points): from 8 s (bands at 48 k-points) to 15 s (bands at 263 k-points) on 16 vCPUs (AMD EPYC), summing to 51 s.", "BoltzTraP2, band interpolation and Boltzmann transport (5 atoms, 7 bands, 774 irreducible k-points): 37 s on 4 vCPUs (AMD EPYC).", "BoltzTraP2, band interpolation and search for valleys (5 atoms, 7 bands, 774 irreducible k-points): 31 s on 4 vCPUs (AMD EPYC).", "Together these used 18 vCPU-minutes."]}}